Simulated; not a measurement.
{"reaction": "BH3(OH2) → BH3 + H2O", "what": "Loss of OH2 from aquatrihydridoboron as a neutral molecule, in the gas", "ligands": {"OH2": "aqua"}, "about": "Each species is calculated as one uncharged molecule in vacuum, in its lowest form found, whatever its form in a real solid, liquid or vapour. Molecules are chosen to fill series, and some have never been made.", "series": ["Loss of OH2 from MH3(OH2) as a neutral molecule, in the gas", "Loss of L from BH3L as a neutral molecule, in the gas", "Loss of OH2 from B(OH2)Z3 as a neutral molecule, in the gas"], "method": {"program": "The DFT code, in Gaussian basis sets, with all electrons and scalar relativity (X2C).", "structures": "Shapes, conformers and spins were searched with the learned potential OrbMol-v2. The lowest few of each spin were then relaxed in PBE0-D3(BJ), which also gave the harmonic vibrations. That used x2c-TZVPPall on C and H, and the energies' basis on other atoms.", "energies": "Single points on those structures, each with a search for lower electronic states, in x2c-TZVPPall (quadruple zeta from K on) with added diffuse functions, and with no counterpoise correction. Open shells are unrestricted, and so is a singlet where that lowers it. Each species has the spin that is lowest in ωB97M-V, which is the main method. ωB97M(2) is a double hybrid.", "CCSD(T)": "On restricted Hartree–Fock orbitals, in x2c-TZVPPall, plus MP2's change on going to x2c-QZVPPall with added diffuse functions. Hf to Hg instead have cc-pwCVTZ-PP and cc-pwCVQZ-PP, with core potentials. The valence is correlated, with any shells just under it, and the rest is frozen. It isn't extrapolated to a complete basis.", "thermal_terms": "An ideal gas at 1 bar, of rigid rotors with PBE0-D3(BJ)'s unscaled harmonic vibrations. The entropy of modes under about 100 cm⁻¹ is damped by Grimme's formula. Only one conformer counts, so entropies and free energies of floppy molecules are rough. All the methods share these terms, and the spin–orbit shift.", "charges_and_bond_orders": "Intrinsic charges and spin populations come from the DFT code's own form of intrinsic atomic orbitals, and bond orders are Wiberg–Mayer indices in similar orbitals.", "spin_orbit_coupling": "Only degenerate radicals' first-order lowering is counted, from their PBE0 orbitals, or for a free atom from the DFT code's built-in PBE atom."}, "check_against_measurements": "On 25 measured binding enthalpies of neutral ligands (mostly CO on transition metals, and amines and ethers on group 13), ωB97M-V is off by a mean of 13 kJ/mol (12%), and misses the marks that were set beforehand. Its changes between like molecules are 52% off, and 23 of the 27 clear ones have the right sign. The other methods' mean errors are PBE0-D3(BJ) 14% (a miss), r²SCAN-D4 17% (a miss), ωB97M(2) 27% (a miss), CCSD(T) 9.9% on 18. CCSD(T)'s leaves out 2 cases with a free Cu atom or opposed spins, withheld by a rule made after this check showed that such values can be far off.", "check_of_the_search": "Of 139 random reactions that were searched again, with 2.5 times the effort and other random starts, 0 of 263 species and 2 of 32 saddles came out over 4 kJ/mol lower. The largest fall in a barrier was 41 kJ/mol (13%). The reaction enthalpies moved by a mean of 0.1 kJ/mol (0.04%). That leaves out 1 whose repeat hadn't ended.", "products_less_reactants": {"enthalpy_at_298_K_kJ_per_mol": {"ωB97M-V": 51.5, "PBE0-D3(BJ)": 59.0, "r²SCAN-D4": 58.6, "ωB97M(2)": 50.3, "CCSD(T)": 46.4}, "agreement": "The 5 values agree on its sign. They span 13 kJ/mol, or 24% of ωB97M-V's.", "its_parts_kJ_per_mol": {"ωB97M-V electronic energy": 65.4, "spin–orbit shift": 0.0, "PBE0-D3(BJ) zero-point energy": -20.7, "heating to 298 K": 6.7}, "PBE0-D3(BJ)_entropy_at_298_K_J_per_mol_K": 123, "ωB97M-V_Gibbs_energy_at_1_bar_kJ_per_mol": {"298 K": 15, "500 K": -11, "700 K": -35}, "D3(BJ)_dispersion's_part_of_PBE0's_value_kJ_per_mol": 2.9}, "the_broken_bond_in_PBE0-D3(BJ)": {"ligand": "OH2", "distances_Å": {"B–O": 1.691}, "bond_order": 0.56, "relaxed_force_constant_N_per_m": 99, "ligand's_intrinsic_charge_e": 0.32, "ligand's_Bader_charge_e": 0.06, "electronic_energy_to_part_the_unrelaxed_fragments_kJ_per_mol": 111, "their_relaxation_afterwards_kJ_per_mol": {"the rest": -37, "the ligand": 0}}, "ceilings_on_the_rate": {"method": "A rough ceiling, as no path was searched: the equilibrium constant, times the rate at which the two products would rejoin if every collision of hard spheres 5 Å across did so, and at most kT/h. A barrier to rejoining, a change of spin or the need to line up makes the real rate lower, perhaps by powers of ten. It's the forward rate alone, in the high-pressure limit, so a small molecule at a reactor's pressure can be far slower, and a surface far faster. The rates aren't checked against measurements, and an error of 10 kJ/mol changes one 8-fold at 300 °C. The methods share their entropies, whose error can be tenfold too, and isn't in the spread.", "200 °C": {"log10_of_the_rate_per_s": {"ωB97M-V": 10.9, "PBE0-D3(BJ)": 10.1, "r²SCAN-D4": 10.1, "ωB97M(2)": 11.1, "CCSD(T)": 11.5}, "spread_across_methods_in_powers_of_ten": 1.4, "in_ωB97M-V": {"set_by": "the products' parting", "ΔH_kJ_per_mol": 52, "log10_of_the_prefactor_of_exp(−ΔH/RT)_per_s": 16.7}}, "300 °C": {"log10_of_the_rate_per_s": {"ωB97M-V": 11.9, "PBE0-D3(BJ)": 11.2, "r²SCAN-D4": 11.2, "ωB97M(2)": 12.0, "CCSD(T)": 12.4}, "spread_across_methods_in_powers_of_ten": 1.1, "in_ωB97M-V": {"set_by": "the products' parting", "ΔH_kJ_per_mol": 51, "log10_of_the_prefactor_of_exp(−ΔH/RT)_per_s": 16.6}}, "400 °C": {"log10_of_the_rate_per_s": {"ωB97M-V": 12.5, "PBE0-D3(BJ)": 12.0, "r²SCAN-D4": 12.0, "ωB97M(2)": 12.6, "CCSD(T)": 12.9}, "spread_across_methods_in_powers_of_ten": 1.0, "in_ωB97M-V": {"set_by": "the products' parting", "ΔH_kJ_per_mol": 51, "log10_of_the_prefactor_of_exp(−ΔH/RT)_per_s": 16.5}}}, "species": [{"species": "BH3(OH2)", "name": "aquatrihydridoboron", "formula": "H5BO", "spin": "singlet", "starts_relaxed": {"by the learned potential": 40, "by DFT, until clearly higher": 3}, "in_PBE0-D3(BJ)": {"bonds_to_the_centre": [{"ligand": "H", "count": 3, "distances_Å": {"B–H": 1.209}, "bond_order": 0.99, "relaxed_force_constant_N_per_m": 336, "ligand's_intrinsic_charge_e": -0.02}, {"ligand": "OH2", "count": 1, "distances_Å": {"B–O": 1.691}, "bond_order": 0.56, "relaxed_force_constant_N_per_m": 99, "ligand's_intrinsic_charge_e": 0.32}], "angles_degrees": {"H–B–H": [115, 116], "H–B–O": [102, 104]}, "centre's_charge_e": {"intrinsic": -0.3, "Bader": 1.88}, "dipole_moment_D": 4.38, "highest_filled_level_eV": -8.16, "orbital_gap_eV": 7.14, "zero_point_energy_kJ_per_mol": 146.0, "entropy_at_298_K_J_per_mol_K": 254, "strongest_harmonic_infrared_bands_[cm⁻¹,km/mol]": [[611, 150], [1186, 116], [2544, 209], [2576, 208], [3913, 147]], "atoms_Å": "B 0.000 0.000 0.000; H -0.097 -0.993 -0.684; H -0.964 0.720 0.002; H 0.539 -0.159 1.064; O 1.135 0.941 -0.828; H 0.807 1.102 -1.717; H 1.947 0.434 -0.914"}}, {"species": "BH3", "name": "borane", "formula": "H3B", "spin": "singlet", "starts_relaxed": {"by the learned potential": 16, "by DFT, until clearly higher": 3}, "in_PBE0-D3(BJ)": {"bonds_to_the_centre": [{"ligand": "H", "count": 3, "distances_Å": {"B–H": 1.193}, "bond_order": 1.0, "relaxed_force_constant_N_per_m": 381, "ligand's_intrinsic_charge_e": 0.03}], "angles_degrees": {"H–B–H": [120]}, "centre's_charge_e": {"intrinsic": -0.08, "Bader": 1.89}, "dipole_moment_D": 0.0, "highest_filled_level_eV": -9.92, "orbital_gap_eV": 7.94, "zero_point_energy_kJ_per_mol": 68.6, "entropy_at_298_K_J_per_mol_K": 188, "strongest_harmonic_infrared_bands_[cm⁻¹,km/mol]": [[1148, 78], [1192, 23], [2695, 246]], "atoms_Å": "B 0.000 0.000 0.000; H 0.316 -0.720 -0.897; H -0.012 1.182 -0.160; H -0.305 -0.462 1.056"}}, {"species": "H2O", "name": "water", "formula": "H2O", "smiles": "O", "spin": "singlet"}], "run_times": ["search over shapes, conformers and spins, with the learned potential OrbMol-v2, 3 runs (3 to 7 atoms): 13 to 35 s each on 4 vCPUs (AMD EPYC, Intel Xeon).", "PBE0-D3(BJ) relaxations and vibrations, in the DFT code, 3 runs (3 to 7 atoms): 7 to 37 s each on 4 vCPUs (AMD EPYC).", "single points in four functionals, with PBE0's charges and bond orders, in the DFT code, 3 runs (3 to 7 atoms): 12 to 26 s each on 4 vCPUs (AMD EPYC).", "CCSD(T) in a triple-zeta basis, and MP2 in a quadruple-zeta one, in the DFT code, 3 runs (3 to 7 atoms): 3 to 12 s each on 4 vCPUs (AMD EPYC).", "PBE0-D3(BJ) single points of the two unrelaxed fragments, in the DFT code (4 atoms): 5 s on 4 vCPUs (AMD EPYC)."]}